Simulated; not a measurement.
{"material": "rutile TiO₂, as a (100) film strained 50% of the way to the lattice of RhO₂", "wanted": "its permittivity, soft modes and gap, as a capacitor's dielectric", "series": ["rutile TiO₂, as a (hkl) film strained 50% of the way to the lattice of RhO₂: the film's plane changes", "rutile TiO₂, as a (100) film strained 50% of the way to the lattice of an electrode: the electrode changes", "rutile TiO₂, as a (100) film strained towards the lattice of RhO₂: the share of the misfit changes"], "method": "Plane-wave PAW DFT in VASP 6.6.1 (a patched build, r10), at 0 K and without spin, in a neutral periodic cell, Ti₈O₁₆. It has a cutoff of 600 eV, mostly the GW potentials, a correction for Pulay stress, and 16 k-points, moved a quarter of a step off Γ. The learned potential PET-MAD searched for distortions from 33 shaken starts, and PBEsol relaxed its lowest minimum. As that was polar, PBEsol also relaxed three starts with rutile's vibration at (½, ½, ¼) in place of the polar shift, of which none ended clearly lower. Since a modulated form came close, r²SCAN+rVV10 and the LDA relaxed it too, and it ended no more than 0.2 meV per formula unit lower. Each functional relaxed the atoms and the lattice itself, and went on downhill wherever a vibration at Γ was unstable, alone or with a strain, whose stiffness was taken from the learned potential. So only distortions with this cell's period were tried. The film is a bulk cell with no surfaces, which can stretch and shear out of its plane. Its strain is counted from the stress-free cell's lattice in the same functional, made tetragonal at its own volume, and is positive in tension. The electrode gives only its lattice, which is relaxed in that functional without spin. The misfit is between the two crystals' lattices, each averaged to its ideal phase's symmetry. Force constants are by central differences: along all 69 directions in PBEsol, and along the soft and polar ones (22 in r²SCAN+rVV10 and 14 in the LDA) in the others, with PBEsol's between the rest. Optical permittivities and Born charges are by perturbation theory, which VASP doesn't have for meta-GGAs. So each permittivity that is labelled r²SCAN+rVV10 has that functional's structure and forces, but PBEsol's optical part and Born charges on that structure. For fields of 1 MV/cm, the atoms are relaxed at fixed strain under the field's forces on their zero-field Born charges, with the symmetry that the field leaves. Gaps are on a finer mesh through Γ. A hybrid's is for the r²SCAN+rVV10 structure, as PBEsol's gap there plus the hybrid's change from it on a coarse mesh. The dielectric-dependent hybrid is PBE0 with its share of exact exchange set to 1 over PBEsol's mean optical permittivity there. G₀W₀'s gap is likewise PBEsol's plus its change, from PBEsol's orbitals in the primitive cell, with full-frequency screening and the basis extrapolated from cutoffs of 250 and 400 eV.", "definitions": "Permittivities are relative and at fixed strain, for one domain with classical ions at 0 K, and have no part from moving walls, hopping defects or carriers. a, b and c are the conventional axes of the ideal rutile structure, as this cell deforms them. Where it shears them, values along a, b and c are along the three perpendicular directions that lie nearest to them. A mean is a third of the trace. A numerical range is for every force constant being 0.1 eV/Å² stiffer or softer, and a permittivity is given as over a value where a direction that carries a dipole is too flat to resolve. The permittivity between two fields is the change in electric displacement over the change in field, each applied to the relaxed cell. An axis's soft mode is the lowest transverse vibration that gives at least a tenth of the ions' permittivity along it, or else the one that gives most. Where several give about a tenth, a slight change in the forces can change which that is. Even with no strain, a film's plane can split equal vibrations, and so their share. A negative frequency is an imaginary one. A polar distortion is one that allows a polarisation which the ions on their ideal sites wouldn't, and may be only a dopant's off-centring. Shifts are from the nearest ideal sites, less the anions' mean shift. Their polarisation has no part from the electrons, and includes that of the atoms that move around a dopant or vacancy, which isn't ferroelectricity. Space groups hold within 0.012 Å, and coordinations are Hoppe's effective ones. A cell's framework is the bonds of the cations on Ti's sites, up to 1.3 times each one's mean length. The cell counts as its phase while it keeps most of the ideal framework's bonds, gains few others, and keeps roughly its shape, so it may be tilted, distorted, or rebuilt around a dopant.", "known_errors": ["Against measurements, where the first method is judged by marks that were set beforehand. In these checks alone, a cell with any polar distortion counts as having a 1/ε of 0, since none of the measured crystals is ferroelectric.", "1/ε of rutile, anatase, SnO₂ and GeO₂ at room temperature, in r²SCAN+rVV10, PBEsol and the LDA: 7 values are off by a mean 27%, 31% and 21%, or with signs −23%, −31% and −19% (mark 20%). That misses.", "1/ε of rutile, titanates and BaZrO₃ under 50 K, in r²SCAN+rVV10, PBEsol and the LDA: 6 values are off by a mean 32%, 49% and 31%, or with signs −27%, −49% and −2.7% (mark 20%). That misses.", "1/ε between undoped oxides or their axes, in r²SCAN+rVV10, PBEsol and the LDA: 20 changes are off by 23%, 24% and 26% of their mean size (mark 50%); the sign is right in 20, 20 and 20 of 20 (mark 80%). That passes. Scored again afterwards, with each polar cell's own permittivity: 20 changes are off by 24%, 26% and 26% of their mean size; the sign is right in 20, 19 and 20 of 20.", "Anatase's soft mode under strain, with no measurement on strained rutile, in r²SCAN+rVV10, PBEsol and the LDA: 3 changes are off by 113%, 121% and 62% of their mean size (mark 50%); the sign is right in 3, 3 and 3 of 3 (mark 100%). That misses.", "SrTiO₃'s permittivity between ±1 MV/cm at room temperature, from a fit that is probably extrapolated, and which of two directions in rutile a field lowers more, in r²SCAN+rVV10, PBEsol and the LDA: 1 value is off by 39%, 54% and 17%, or with signs 39%, 54% and 17% (mark 30%); the sign is right in 1, 1 and 1 of 1 (mark 100%). That misses.", "Undoped oxides' soft modes at room temperature, in r²SCAN+rVV10, PBEsol and the LDA: 11 values are off by a mean 17%, 27% and 15%, or with signs −14%, −27% and −9% (mark 15%). That misses.", "Lattice constants from rutile to RuO₂, IrO₂ and SnO₂, in r²SCAN+rVV10, PBEsol and the LDA: 6 changes are off by 10%, 17% and 16% of their mean size (mark 20%); the sign is right in 6, 6 and 6 of 6 (mark 100%). That passes.", "Undoped oxides' lattice constants at room temperature, in r²SCAN+rVV10, PBEsol and the LDA: 12 values are off by a mean 0.2%, 0.3% and 1.2%, or with signs −0.2%, −0.3% and −1.2% (mark 0.5%). That passes.", "Undoped oxides' optical permittivity, which for the first method is PBEsol's on its structure, in r²SCAN+rVV10, PBEsol and the LDA: 7 values are off by a mean 15%, 16% and 15%, or with signs 15%, 16% and 15% (mark 10%). That misses.", "Undoped oxides' gaps, mostly optical ones, in HSE06, the dielectric-dependent hybrid, r²SCAN+rVV10, PBEsol and the LDA: 18 values are off by a mean 8%, 6%, 29%, 42% and 40%, or with signs −2.6%, 3.0%, −29%, −42% and −40% (mark 10%); 11 changes are off by 38%, 20%, 38%, 48% and 43% of their mean size (mark 50%); the sign is right in 10, 11, 10, 9 and 10 of 11 (mark 80%). That passes.", "Undoped rutile TiO₂ is much too soft here. Its permittivity in r²SCAN+rVV10 is about 270 along a and 440 along c, against a measured 90 and 167 at room temperature, and 115 and 251 at 4 K (Samara and Peercy). So it probably turns polar too readily with strain or dopants. In PBEsol even the stress-free crystal distorts, by its vibration at (½, ½, ¼), which the real one doesn't.", "A ferroelectric cell's permittivity is that of one frozen domain. So a dopant or strain that makes it more polar can lower it here, and yet raise it at room temperature, by bringing the Curie point nearer. No such permittivity has a check against measurements.", "A finer k-mesh moved a soft mode's force constant by up to 0.1 eV/Å² in rutile, anatase and SrTiO₃, which is about 3% of a permittivity of 100, and 30% of one of 1,000. Equivalent axes can differ by as much. Four cases were repeated whole on finer meshes, which moved their gaps by under 1%.", "In the first 63 repeats in Quantum ESPRESSO, with other potentials, PBEsol's 1/ε differed by a median 3%. Soft crystals differed more: KTaO₃'s permittivity was about 330 here and 2,500 there, and BaO's 109 and 75.", "The learned potential slightly favours polar forms. Of the first 135 cells that were searched again from another seed, two ended lower, by 1 and 4 meV per formula unit. "], "doubts": ["Some of these results are doubtful; see the notes after them."], "static_permittivity_normal_to_the_film": {"r²SCAN+rVV10": 363, "PBEsol": 200}, "optical_permittivity_along_a_b_c": {"PBEsol on the r²SCAN+rVV10 structure": [7.62, 7.55, 8.76], "PBEsol": [7.43, 7.34, 8.34]}, "normal to the film": {"static_permittivity's_numerical_range": {"r²SCAN+rVV10": [332, 401], "PBEsol": [190, 212]}, "permittivity_between_fields_of_±1_MV_per_cm": {"r²SCAN+rVV10": 292, "PBEsol": 362}, "polarisation_gained_in_each_field_uC_per_cm2": {"r²SCAN+rVV10": [25.76, 25.76], "PBEsol": [31.93, 31.93]}, "energy_stored_in_each_field_J_per_cm3": {"r²SCAN+rVV10": [10.06, 10.06], "PBEsol": [19.12, 19.12]}}, "its_share_of_the_ions'_permittivity": {"r²SCAN+rVV10": [0.99, 0.99, 1.0], "PBEsol": [0.98, 0.97, 0.99]}, "the_cell's_lowest_and_highest_optical_vibration_per_cm": {"PBEsol": [51, 804]}, "gap_eV": {"r²SCAN+rVV10": 2.23, "PBEsol": 1.94, "HSE06": 3.42, "dielectric-dependent hybrid": 2.99, "G₀W₀": 3.6}, "dielectric-dependent_hybrid's_share_of_exact_exchange": 0.125, "space_group": {"r²SCAN+rVV10": "Pnn2, with a polar distortion", "PBEsol": "Pnn2, with a polar distortion", "LDA": "Pnnm"}, "a_b_c_A": {"r²SCAN+rVV10": [4.567, 4.528, 3.018], "PBEsol": [4.586, 4.53, 3.009]}, "angles_deg": {"r²SCAN+rVV10": [90.0, 90.0, 90.0], "PBEsol": [90.0, 90.0, 90.0]}, "volume_per_formula_unit_A3": {"r²SCAN+rVV10": 31.2, "PBEsol": 31.26}, "polarisation_of_the_ions'_shifts_by_formal_charges_uC_per_cm2": {"r²SCAN+rVV10": 10.4, "PBEsol": 21.6}, "as_a_film": {"normal_along_a_b_c": [1.0, 0.0, 0.0], "electrode's_a_c_A": {"r²SCAN+rVV10": [4.472, 3.085], "PBEsol": [4.467, 3.08]}, "strain_of_a_c_that_sets_the_plane_percent": {"r²SCAN+rVV10": [-1.22, 2.28], "PBEsol": [-1.37, 2.39]}, "energy_over_the_stress-free_cell_meV_per_formula_unit": {"r²SCAN+rVV10": 19.7, "PBEsol": 18.8}}, "what_explains_them_in_r²SCAN+rVV10": {"by_element": {"Ti": {"shortest_bond_A": 1.925, "coordination": 5.9, "largest_shift_A": 0.05}, "O": {"largest_shift_A": 0.01}}, "framework's_bonds": {"ideal": 48, "lost": 0, "new": 0}, "valence_edge": {"elements'_shares": {"O": 0.99}}, "conduction_edge": {"elements'_shares": {"Ti": 0.96}}}, "r²SCAN+rVV10_structure": {"cell_A": [[4.567, 4.528, 0.0], [4.567, -4.528, 0.0], [-4.567, 0.0, -6.036]], "fractional_positions": {"Ti": "0.3722 0.8722 0.7444; 0.1222 0.6222 0.2444; 0.8722 0.3722 0.7444; 0.2472 0.2472 0.4944; 0.6222 0.1222 0.2444; 0.9972 0.9972 0.9944; 0.7472 0.7472 0.4944; 0.4972 0.4972 0.9944", "O": "0.3782 0.1809 0.7528; 0.3746 0.5719 0.7528; 0.0559 0.7532 0.5028; 0.4469 0.7496 0.5028; 0.1246 0.3219 0.2528; 0.1282 0.9309 0.2528; 0.1969 0.4996 0.0028; 0.8746 0.0719 0.7528; 0.8782 0.6809 0.7528; 0.5559 0.2532 0.5028; 0.9469 0.2496 0.5028; 0.6282 0.4309 0.2528; 0.3059 0.0032 0.0028; 0.6969 0.9996 0.0028; 0.6246 0.8219 0.2528; 0.8059 0.5032 0.0028"}}, "notes_on_the_results": {"doubts": ["The cell has a polar distortion in r²SCAN+rVV10 and PBEsol but not in the LDA, so their static permittivities lie on opposite sides of a polar instability.", "In PBEsol a field of 1 MV/cm polarises it over 50% more than its static permittivity would, so it's probably driven into or near another form, and may not come back.", "In r²SCAN+rVV10 and PBEsol the cell is polar, so its permittivity may be a frozen ferroelectric's, and far from that at room temperature."]}, "run_times": ["a search with the learned potential PET-MAD, 3 runs (12 to 24 atoms): 54 to 68 s each on 16 vCPUs (AMD EPYC).", "PBEsol relaxation in VASP, 11 runs (12 to 24 atoms): 227 to 1,218 s each on 16 vCPUs (AMD EPYC, Intel Xeon).", "PBEsol forces on displaced atoms in VASP, 10 runs (24 atoms): 512 to 931 s each on 16 vCPUs (AMD EPYC, Intel Xeon).", "r²SCAN+rVV10 relaxation in VASP, 10 runs (12 to 24 atoms): 861 to 1,556 s each on 16 vCPUs (AMD EPYC).", "PBEsol permittivity and Born charges by perturbation theory in VASP, 3 runs (24 atoms): 954 to 1,226 s each on 16 vCPUs (AMD EPYC).", "r²SCAN+rVV10 forces on displaced atoms in VASP, 7 runs (24 atoms): 437 to 920 s each on 16 vCPUs (AMD EPYC, Intel Xeon).", "r²SCAN+rVV10 relaxation under constant forces in VASP, 3 runs (24 atoms): 861 to 1,752 s each on 16 vCPUs (AMD EPYC).", "r²SCAN+rVV10 levels on a fine mesh in VASP (24 atoms): 509 s on 16 vCPUs (AMD EPYC).", "PBEsol relaxation under constant forces in VASP (24 atoms): 819 s on 16 vCPUs (AMD EPYC).", "PBEsol levels on a fine mesh in VASP, 3 runs (24 atoms): 147 to 295 s each on 16 vCPUs (AMD EPYC, Intel Xeon).", "LDA relaxation in VASP, 4 runs (12 to 24 atoms): 416 to 1,297 s each on 16 vCPUs (AMD EPYC, Intel Xeon).", "LDA forces on displaced atoms in VASP, 3 runs (24 atoms): 286 to 854 s each on 16 vCPUs (AMD EPYC, Intel Xeon).", "LDA permittivity and Born charges by perturbation theory in VASP (24 atoms): 1,022 s on 16 vCPUs (Intel Xeon).", "LDA relaxation under constant forces in VASP (24 atoms): 243 s on 16 vCPUs (Intel Xeon).", "LDA levels on a fine mesh in VASP (24 atoms): 203 s on 16 vCPUs (AMD EPYC).", "HSE06 single point in VASP, 2 runs (24 atoms): 545 to 667 s each on 32 vCPUs (AMD EPYC).", "dielectric-dependent hybrid single point in VASP (24 atoms): 312 s on 32 vCPUs (Intel Xeon).", "PBEsol levels corrected by G₀W₀ in VASP (6 atoms): 1,782 s on 32 vCPUs (AMD EPYC)."]}